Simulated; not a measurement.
{"formula": "MnOSe", "space_group": "Pnma", "property": "lattice thermal conductivity", "of": {"temperature_K": 300}, "method": {"name": "the phonons' Boltzmann equation with three-phonon, four-phonon and isotope scattering but none by spins, and wave-like tunnelling between branches, on forces from r²SCAN+rVV10", "program": "The DFT code, phono3py 4.13 and FourPhonon 1.3, with our own scripts for the force constants", "known_error": "In our test of r²SCAN+rVV10 near 300 K on 14 crystals of layers or chains, and none of molecules, it was typically a factor of 1.4 from the measured value, and mostly too high. None of those was a metal or a magnet, or held hydrogen."}, "notes": ["The conductivity is a mean over directions, for the perfect lattice as it is at 0 K, whether or not that survives to this temperature.", "The force constants were fitted to the forces in 58 randomly displaced supercells, without the long-range forces of Born charges, for which the crystal's gap in r²SCAN+rVV10 is too narrow.", "Across weak bonds the value is the least sure: in three layered crystals, other random supercells moved it by 11 to 24%, and the ratio of the best direction to the worst by up to 37%.", "The strongest bonds set the cubic forces' share, which says little of a loosely held atom.", "The carriers' medians are weighted by the heat that each mode carries, and that of the free path needn't be the product of the other two. These medians follow whichever modes still carry the heat, so more scattering can raise them.", "The carriers' speed along a direction is only its part that way, and the figures that name no direction are of the mean.", "Branches are counted from the lowest at each wavevector.", "The phonons' mesh has 765 wavevectors, and a listed mode's share of the heat is that of all its equivalent wavevectors together. The modes nearest Γ also stand for the longer waves that the mesh misses, so their shares, and those of the lowest frequencies, depend on the mesh.", "The grains' walls are taken to scatter every phonon. The values by axis within one grain include tunnelling.", "The crystal is taken as perfectly ordered, and any mixing of its elements on one kind of site, as in a solid solution, would usually lower the conductivity, and greatly if their masses differ widely.", "The heat capacity and the diffusivity too are the vibrations' alone.", "Wavevectors q are in the reciprocal axes of the conventional cell.", "The remaining notes are on the crystal's structure and ground state.", "Without a U, the gap in r²SCAN+rVV10 of a compound with moments on an open d shell can be several times too narrow.", "r²SCAN+rVV10 can choose the wrong magnetic order, or give one to a crystal that really has none."], "caution": "The crystal's structure or ground state is in some doubt; see the notes after the results.", "structure": {"cell": {"a": 5.494, "b": 3.168, "c": 10.77}, "sites": [["Mn", "4c", 0.2161, 0.25, 0.0003], ["O", "4c", 0.4161, 0.25, 0.5848], ["Se", "4c", 0.0784, 0.25, 0.3641]], "relaxed_in": "r²SCAN+rVV10", "starting_structure": "a calculated one from the Alexandria database"}, "values": {"conductivity_W_per_m_K": 30, "conductivity_by_axis_W_per_m_K": {"a": 40, "b": 47, "c": 3.0}, "isotopically_pure_conductivity_W_per_m_K": 31, "conductivity_in_100_nm_grains_W_per_m_K": 14, "conductivity_by_axis_within_one_100_nm_grain_W_per_m_K": {"a": 18, "b": 24, "c": 1.1}, "frequency_below_which_heat_is_carried_in_100_nm_grains_cm-1": {"50%": 84, "90%": 156}, "percent_of_heat_by_the_lowest_three_branches_in_100_nm_grains": 39, "lattice_thermal_diffusivity_mm2_per_s": 13, "isochoric_heat_capacity_MJ_per_m3_K": 2.24, "heat_carriers": {"median_free_path_nm": 120, "median_speed_km_per_s": 3.1, "median_lifetime_ps": 31, "percent_of_heat_capacity_that_carries_half_the_heat": 2.0}, "heat_carriers_along_the_best_direction": {"median_speed_km_per_s": 2.6, "median_lifetime_ps": 28, "percent_of_heat_capacity_that_carries_half_the_heat": 1.6}, "heat_carriers_along_the_worst_direction": {"median_speed_km_per_s": 1.4, "median_lifetime_ps": 77, "percent_of_heat_capacity_that_carries_half_the_heat": 0.11}, "frequency_below_which_heat_is_carried_cm-1": {"50%": 67, "90%": 132}, "percent_of_heat_by_frequency_cm-1": {"0 to 40": 27, "40 to 60": 18, "60 to 80": 21, "80 to 100": 13, "100 to 120": 8, "120 to 140": 5, "140 to 160": 4, "over 160": 5}, "percent_of_heat_by_branch": {"1": 13, "2": 14, "3": 16, "4": 16, "5": 17, "6": 10, "7 to 36": 13}, "modes_that_carry_the_most_heat": [{"branch": 4, "at": "q = (1/9, 0, 1/5)", "equivalent_wavevectors": 4, "frequency_cm-1": 38, "speed_km_per_s": 5.1, "lifetime_ps": 150, "percent_of_heat": 2.8}, {"branch": 3, "at": "q = (0, 1/17, 1/5)", "equivalent_wavevectors": 4, "frequency_cm-1": 34, "speed_km_per_s": 5.1, "lifetime_ps": 160, "percent_of_heat": 2.8}, {"branch": 4, "at": "q = (1/9, 0, 0)", "equivalent_wavevectors": 2, "frequency_cm-1": 37, "speed_km_per_s": 5.4, "lifetime_ps": 200, "percent_of_heat": 2.5}, {"branch": 3, "at": "q = (0, 1/17, 0)", "equivalent_wavevectors": 2, "frequency_cm-1": 33, "speed_km_per_s": 5.4, "lifetime_ps": 180, "percent_of_heat": 2.0}, {"branch": 2, "at": "q = (1/9, 1/17, 1/5)", "equivalent_wavevectors": 8, "frequency_cm-1": 32, "speed_km_per_s": 3.3, "lifetime_ps": 140, "percent_of_heat": 1.9}, {"branch": 5, "at": "q = (1/9, 1/17, 1/5)", "equivalent_wavevectors": 8, "frequency_cm-1": 52, "speed_km_per_s": 5.2, "lifetime_ps": 57, "percent_of_heat": 1.9}, {"branch": 2, "at": "q = (1/9, 1/17, 0)", "equivalent_wavevectors": 4, "frequency_cm-1": 30, "speed_km_per_s": 3.4, "lifetime_ps": 170, "percent_of_heat": 1.3}, {"branch": 5, "at": "q = (1/9, 1/17, 2/5)", "equivalent_wavevectors": 8, "frequency_cm-1": 54, "speed_km_per_s": 4.8, "lifetime_ps": 48, "percent_of_heat": 1.2}], "heat_capacity_weighted_anharmonic_linewidth_percent_of_frequency": 0.71, "cubic_forces_at_classical_thermal_displacements_percent_of_harmonic": 18, "four_phonon_percent_of_heat_carrying_phonons_scattering": 4, "tunnelling_percent_of_conductivity": 0}, "ground_state": {"method": "r²SCAN+rVV10", "program": "dft", "energy_above_hull_meV_per_atom": 141, "magnetic_order": "antiferromagnetic"}, "notes_on_the_results": {"notes": ["The forces are those of the antiferromagnetic state that was calculated, at 0 K. Its spins then have less symmetry than the crystal, so the fit averages the force constants over their domains, and misses the harmonic forces by 2.9%. Heat that the spins carry is left out, and so is their scattering of phonons. That scattering would lower the lattice's part, above all where the spins are disordered. In our test at 300 K, MnF₂, MnO and MnTe, and NiO and Fe₂O₃ with a U, came out at 0.7 to 1.4 times their measured conductivities, but Cr₂O₃ at 3.4 times.", "The conductivity would be 5% higher without four-phonon scattering, and 11% lower in the relaxation-time approximation.", "Our own correction for the longest sound waves, which phono3py's mesh samples poorly, gives 8% of the conductivity.", "By the fitted force constants, the lowest optical mode at Γ is 24 cm⁻¹, moving the atoms mostly along b, with 53% of its kinetic energy on Se, 37% on Mn and 10% on O; and the lowest mode of the waves that double the cell, at q = (0, 0, 1/2), is 17 cm⁻¹, moving the atoms mostly along b, with 53% of its kinetic energy on Se, 37% on Mn and 10% on O. Under 40 cm⁻¹ the fit can be off by tens of cm⁻¹, and can hide a weak instability. A mode can be low because its atoms are heavy, so these shares needn't show which atom is held most loosely.", "A separate calculation of its harmonic spectrum, by frozen waves, found no imaginary mode at its own wavevectors.", "The remaining notes are on the crystal's structure and ground state.", "In its magnetic order, a distortion strains the crystal by up to 0.3%, which is averaged out in the structure that is given."]}, "run_times": {"this_property": ["Drawing of randomly displaced supercells: 2 s on 4 vCPUs (Intel Xeon).", "r²SCAN+rVV10 single point, 62 runs (spin-polarised): from 82 s (72 atoms, 18 k-points) to 5.4 min (120 atoms, 3×3×3 k-mesh) on 16 vCPUs (AMD EPYC), summing to 2.7 h.", "phono3py and FourPhonon, phonon Boltzmann transport with three-phonon scattering and randomly sampled four-phonon processes, after a fit of force constants to given forces (12 atoms, 765 three-phonon q-points): 3.3 min on 16 vCPUs (AMD EPYC).", "Together these used 43 vCPU-hours."]}}